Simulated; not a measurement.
{"formula": "Cs2PbNp3S8", "space_group": "R3m", "property": "Mössbauer parameters", "of": {"nucleus": "237Np"}, "method": {"name": "r²SCAN+rVV10", "program": "dft", "known_error": "In our tests its isomer shifts missed 6 measured ones by 6 mm/s on average, of a range of 92."}, "notes": ["The parameters are for atoms at rest. They are calculated with harder PAW data than usual. Velocities are for the γ ray of 59.54 keV. The coupling is eQVzz, for the ground level's tabulated quadrupole moment Q of +3886 mb (Stone, IAEA, INDC(NDS)-0833, 2021).", "The isomer shift is against NpAl₂, from the density at the nucleus by a straight line that is fitted to the measured shifts of 6 sites. So few sites, of which only one is in a metal, make the known error itself unsure. The one of Np(VI) was missed by 16 mm/s when it was left out of the fit. We haven't compared this nucleus's calculated couplings with measured ones.", "Spin–orbit coupling is left out, which can move the gradients at and beside Pb and Np. In our tests it moved some heavy elements' by next to nothing, and Bi's in Bi₂Se₃ by over half.", "The gradients are those of the magnetic state, whose order, uneven filling of the orbitals or slight distortion can give a site a gradient or an asymmetry that the structure's symmetry forbids.", "The remaining notes are on the crystal's structure and ground state.", "A partly filled 5f shell has several states in r²SCAN, and a calculation can end in one that is up to 0.1 eV per atom above the lowest, with another gap and another ranking of the magnetic orders.", "The ground state's moments on neptunium are the spins alone, without the orbital moments that spin–orbit coupling brings. The real moments on neptunium, and their order, may be quite different, or they may vanish.", "r²SCAN puts the filled 5f levels of neptunium too high and the empty ones too low, so the real gap may be much wider than r²SCAN's.", "With spin–orbit coupling a gap in r²SCAN+rVV10 is usually too narrow, so it needn't be nearer the real one than the gap without.", "r²SCAN+rVV10 can choose the wrong magnetic order, or give one to a crystal that really has none."], "values": {"sites": {"Np": {"isomer_shift_mm_per_s": -3, "quadrupole_coupling_mm_per_s": null}}}, "structure": {"cell": {"a": 8.105, "c": 25.029}, "sites": [["Cs", "3a", 0, 0, 0], ["Cs", "3a", 0, 0, 0.3565], ["Pb", "3a", 0, 0, 0.6007], ["Np", "9b", 0.1686, 0.8314, 0.8299], ["S", "3a", 0, 0, 0.2217], ["S", "3a", 0, 0, 0.7743], ["S", "9b", 0.1536, 0.8464, 0.1087], ["S", "9b", 0.1749, 0.8251, 0.5572]], "relaxed_in": "r²SCAN+rVV10", "starting_structure": "a calculated one from the Alexandria database"}, "ground_state": {"method": "r²SCAN+rVV10", "program": "dft", "energy_above_hull_meV_per_atom": 97, "magnetic_order": "antiferromagnetic"}, "notes_on_the_results": {"notes": ["At Np the calculation gives a quadrupole coupling eQVzz of +35.18 to +36.26 mm/s, from Vzz = +18.0 to +18.5 at 64° to its shortest bond (to S) and η = 0.46, with Vzz in 10²¹ V/m².", "No quadrupole coupling is given as a value, since the f shell may be partly filled, and this calculation can't be relied on for which of its orbitals are filled.", "No hyperfine field is given, since at Np it usually comes mostly from the 5f electrons' orbital moment, which needs spin–orbit coupling."]}, "run_times": {"this_property": ["r²SCAN+rVV10 single point with electric field gradients (28 atoms, 48 k-points, spin-polarised, 800 eV cutoff): 33 min on 32 vCPUs (Intel Xeon)."]}}